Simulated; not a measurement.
{"formula": "K3PrPm2O6", "space_group": "C2/m", "property": "orbital make-up of the electronic states", "method": {"name": "r²SCAN, with Löwdin's projections of the states", "program": "our DFT code", "known_error": "In our tests on 61 crystals, our DFT code and VASP agreed within 0.05 eV on a centre and 1 point on a share nine times in ten, but another choice of orbitals often changes a share by 10 to 60% of itself, and typically moves a centre by 0.1 eV, or by 0.3 for an early metal's d and 0.7 for a metal's p."}, "notes": ["Our DFT code projects the states on free atoms' orbitals, made orthogonal by Löwdin's method, and our own script averages over energy, so counts and shares are approximate.", "A shell's centre is the mean energy of the middle 80% of its filled states, over all its element's atoms, and its marks are the means around their 10% and 90% points. Its count includes its share of the bonds, so a formally empty shell has one too.", "What a shell has below the lowest energy that is counted, as in the 2s bands of N, O and F, is left out, so its count can be short.", "Energies are from the valence-band top, and states are counted down to −12 eV, or −17 for K 3p. A shell may have gaps between its marks, so its centre is a mean and needn't be a level. Weight in a distant band can pull a mark far out, and the centre too.", "The shares of the highest filled and the lowest empty state are means over any states that are degenerate with them. Those within 0.3 eV can differ, since a flatter band nearby can outweigh that state.", "The rest of the states lies in shells that aren't named, such as most elements' outer s, or in no orbital, as between the atoms. Most metals' empty p shells aren't projected on, so their neighbours' counts and shares take in part of that weight.", "The d shells of Pr and Pm are wide enough to take in part of the neighbours' states, so their weight in the filled states can be too high.", "The remaining notes are on the crystal's structure and ground state.", "Pr and Pm are calculated as trivalent, with their 4f electrons held in the core, so those moments and levels are left out. Their PAW files are pslibrary's, regenerated with an added f projector that was set by agreement with VASP.", "Pr's filled 4f level can really lie above the anions' bands, and narrow the gap greatly.", "The gap in r²SCAN is usually too narrow, unless a real 4f level lies inside it."], "structure": {"cell": {"a": 6.26, "b": 10.843, "c": 6.579, "beta": 108.49}, "sites": [["K", "2a", 0, 0, 0], ["K", "4g", 0, 0.3324, 0], ["Pr", "2d", 0, 0.5, 0.5], ["Pm", "4h", 0, 0.1666, 0.5], ["O", "4i", 0.2262, 0, 0.693], ["O", "8j", 0.2333, 0.331, 0.6927]], "relaxed_in": "r²SCAN", "starting_structure": "a calculated one from the Alexandria database"}, "values": {"filled_shells": {"K 3p": {"electrons_per_atom": 6.0, "centre_eV": -12.18, "lower_mark_eV": -12.4, "upper_mark_eV": -12.1}, "Pr 5d": {"electrons_per_atom": 1.3, "centre_eV": -1.44, "lower_mark_eV": -2.0, "upper_mark_eV": -0.6}, "Pm 5d": {"electrons_per_atom": 1.3, "centre_eV": -1.43, "lower_mark_eV": -2.0, "upper_mark_eV": -0.6}, "O 2p": {"electrons_per_atom": 5.0, "centre_eV": -0.89, "lower_mark_eV": -1.8, "upper_mark_eV": -0.1}}, "shares_within_0.3_eV_of_the_valence_band_top_percent": {"O 2p": 94, "Pm 5d": 1, "the rest": 4}, "shares_within_0.3_eV_of_the_conduction_band_bottom_percent": {"Pm 5d": 41, "Pr 5d": 27, "O 2p": 9, "the rest": 23}, "shares_of_the_highest_filled_state_percent": {"O 2p": 97, "the rest": 3}, "shares_of_the_lowest_empty_state_percent": {"Pm 5d": 42, "Pr 5d": 27, "O 2p": 8, "the rest": 24}}, "ground_state": {"method": "r²SCAN", "program": "our DFT code", "energy_above_hull_meV_per_atom": 1, "magnetic_order_without_4f_moments": "none"}, "notes_on_the_results": {"notes": ["The highest energy at which K 3p holds most of the states is −12.00 eV, and the next band begins 9.60 eV above that."]}, "run_times": {"this_property": ["Our DFT code, r²SCAN single point with density of states (12 atoms, 100 k-points, 1,089-point k-mesh for the density of states): 51 s on 16 vCPUs (Intel Xeon)."]}}